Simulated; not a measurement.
{"formula": "Dy2MgSi2", "space_group": "P4/mbm", "property": "electric field gradients and quadrupole couplings", "method": {"name": "r²SCAN", "program": "our DFT code", "known_error": "In our tests on 74 crystals, 83 quadrupole couplings of various elements lay typically 10% from the measured ones, and within 25% four times in five, though small ones can be far off."}, "notes": ["The gradients are for atoms at rest. Vzz is the tensor's principal value of largest size. A coupling is the size of eQVzz/h, for the isotope's tabulated quadrupole moment Q (Stone, IAEA, INDC(NDS)-0833, 2021).", "In our tests on five metals of lanthanides with 4f in the core, each relaxed in both codes, our DFT code's and VASP's gradients at atoms other than the lanthanide and Pt differed by up to a quarter, and small ones and their asymmetries by more.", "Any hyperfine field from the 4f moments of Dy is left out.", "The remaining notes are on the crystal's structure and ground state.", "Dy is calculated as trivalent, with its 4f electrons held in the core, so their moment and levels are left out. Its PAW file is pslibrary's, regenerated with an added f projector that was set by agreement with VASP."], "caution": "Some of these results are doubtful; see the notes after them.", "structure": {"cell": {"a": 7.155, "c": 4.209}, "sites": [["Dy", "4g", 0.1784, 0.6784, 0], ["Mg", "2b", 0, 0, 0.5], ["Si", "4h", 0.3825, 0.8825, 0.5]], "relaxed_in": "r²SCAN", "starting_structure": "a measured one from the Crystallography Open Database"}, "values": {"sites": {"Dy": {"Vzz_1e21_V_per_m2": null}, "Mg": {"Vzz_1e21_V_per_m2": -0.25, "asymmetry": 0.0, "Vzz_axis": "along c", "isotope": "25Mg", "quadrupole_coupling_size_MHz": 1.19, "highest_NQR_line_MHz": 0.357}, "Si": {"Vzz_1e21_V_per_m2": -2.6, "asymmetry": 0.82}}}, "ground_state": {"method": "r²SCAN", "program": "our DFT code", "energy_above_hull_meV_per_atom": 0, "magnetic_order_without_4f_moments": "none"}, "notes_on_the_results": {"notes": ["In 10²¹ V/m², Vzz comes out as +7.46 (asymmetry 0.92) at Dy. That isn't given as a value, since the 4f electrons are frozen as a round shell, which leaves out their own gradient.", "At Si, a coarser mesh of k-points may change the gradient by up to a quarter, or by 0.04 × 10²¹ V/m² where it is small.", "Where the asymmetry is near 1, Vzz's sign and axis say little."]}, "run_times": {"this_property": ["Our DFT code, r²SCAN single point with electric field gradients, 2 runs (10 atoms): 7 s (882 k-points) and 8 s (1,792 k-points) on 16 vCPUs (AMD EPYC)."]}}